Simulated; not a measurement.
{"formula": "MgCN2", "space_group": "P6_3/mmc", "property": "point defect", "of": {"defect": "Si on N's site"}, "method": {"name": "HSE06 supercell at one k-point, with the atoms held where r²SCAN left them after a search in PBEsol, and corrected for its size", "program": "VASP 6.6.1, with our DFT code for the band gap and the permittivities, and pydefect 0.10.1 for the correction", "known_error": "Only two deep acceptors' levels were checked, which were 0.06 and 0.13 eV deeper than measured; it binds localised holes less deeply than our study in r²SCAN, by up to 2 eV in the widest gaps."}, "notes": ["Charges from +3 to −1 were calculated, in a supercell of 72 atoms whose images lie 9.8 Å apart. There, at one mean-value k-point, away from Γ, VASP relaxed 16 defect structures with PBEsol, and then, with r²SCAN, the best at each charge that the defect held. A relaxation stops, often at its first step in the second functional, once it is predicted to gain under 4 meV more in the first or 8 meV in the second, and that gain is counted. One that runs out of steps may have up to 50 meV left. The size correction (after Kumagai and Oba) uses a static permittivity of 6.0 to 12.1 by axis.", "VASP then ran HSE06 on six of the defect's structures and on the perfect cell, with the atoms held. Those are the states that were stable in r²SCAN or might become so, and the hybrid hasn't tested any other charge. The valence-band top is the perfect cell's highest level, moved by r²SCAN's step from its k-point to the true top, and the gap of 5.0 eV is HSE06's by our DFT code.", "The remaining notes are on the crystal's structure and ground state.", "The gap in r²SCAN is typically 20 to 30% too narrow, by our tests."], "caution": "Some of these results are doubtful; see the notes after them.", "values": {"host_band_gap_eV": 4.97, "stable_charges": [3, 1, 0, -1], "further_charges_may_be_stable": true, "transition_levels": [{"charges": "+3/+1", "above_valence_band_eV": 1.53, "below_conduction_band_eV": 3.44}, {"charges": "+1/0", "above_valence_band_eV": 2.22, "below_conduction_band_eV": 2.75}, {"charges": "0/-1", "above_valence_band_eV": 2.91, "below_conduction_band_eV": 2.06}]}, "structure": {"cell": {"a": 3.263, "c": 9.421}, "sites": [["Mg", "2a", 0, 0, 0], ["C", "2c", "1/3", "2/3", 0.25], ["N", "4f", "1/3", "2/3", 0.1202]], "relaxed_in": "r²SCAN", "starting_structure": "a calculated one from the Alexandria database"}, "ground_state": {"method": "r²SCAN", "program": "our DFT code", "energy_above_hull_meV_per_atom": 0, "magnetic_order": "none"}, "notes_on_the_results": {"notes": ["As the Fermi level rises through the gap, the defect's charge goes from +3 to +1, then 0, then −1. (+3/+1) lies 1.53 eV above the valence-band top and 3.44 eV below the conduction-band bottom. It takes more than one electron at once (negative U), and there the charge +2 lies 0.13 eV higher. (+1/0) lies 2.22 eV above the valence-band top and 2.75 eV below the conduction-band bottom. (0/−1) lies 2.91 eV above the valence-band top and 2.06 eV below the conduction-band bottom.", "Counting from the valence-band top, the study from r²SCAN's energies, in the same gap, has (+3/+1) at 1.42 eV; (+1/0) unsettled at 1.66 eV; (0/−1) at 3.32 eV. That study's energy at a charge of 0 isn't plain r²SCAN's, whose self-interaction tends to spread a carrier. The trapped hole's energy is taken from its orbital, as calculated in the same structure without that carrier.", "At a charge of −1, it has 1 C at 1.65 Å and 3 Mg at 2.47 Å, where N had 1 C at 1.22 Å and 3 Mg at 2.20 Å. At a charge of 0, with one unpaired electron and 71% of the atoms' spin on one Si and one N, it has 1 C at 1.67 Å and 2 Mg at 2.49 to 2.52 Å, where N had 1 C at 1.22 Å and 2 Mg at 2.20 Å. At a charge of +1, it has 1 C at 1.72 Å, 1 N at 1.91 Å and 2 Mg at 2.47 Å, where N had 1 C at 1.22 Å and 2 Mg at 2.20 Å, and lies 0.8 Å off the site, and one N atom has moved 0.8 Å towards the defect's site. At a charge of +3, it has 2 N at 1.80 Å and 1 C at 1.86 Å, where N had 1 C at 1.22 Å, and lies 1.3 Å off the site, and one C atom has moved 0.8 Å away from the defect's site.", "At a charge of +2, HSE06 leaves a force of 0.9 eV/Å, net of any in the perfect cell, on an atom of a localised state that misses being stable by 0.13 eV, so that state might gain up to some tenths of an eV by relaxing. With self-interaction taken out, the study in r²SCAN traps a hole 3.32 eV from the valence-band top, at a charge of 0. Methods can differ by half an eV or more on such a carrier, even on one structure.", "No charge more positive than +3 was calculated, though it may reach one, so a level may be missing. Only the nearest neighbours are listed, so longer bonds may be left out.", "HSE06 often makes so wide a gap too narrow, by a few tenths of an eV or, in the widest, by over 2 eV, so levels may lie further from one edge or both than is given, and one just inside the true gap may be missed.", "Another form of this crystal is 1 meV per atom lower, so this one may be unstable to a distortion that this supercell can't hold."]}, "run_times": {"this_property": ["Our DFT code, r²SCAN single point (8 atoms, 147 k-points): 5 s on 4 vCPUs (AMD EPYC).", "Our DFT code, HSE06 single point (8 atoms, 72 k-points): 5 s on 16 vCPUs (Intel Xeon).", "Our DFT code, r²SCAN single point with band energies (8 atoms, 243 k-points, bands at 4 k-points): 3 s on 4 vCPUs (AMD EPYC).", "Our DFT code, r²SCAN DFPT Γ-point phonons, permittivity and Born charges with their ground state (8 atoms, 147 k-points, further k-points of its own for the field's response): 25 s on 4 vCPUs (AMD EPYC).", "pydefect, finite-size charge corrections, 28 runs: 2 to 4 s each on 4 vCPUs (AMD EPYC), summing to 64 s.", "Its runs, timed or not, include those on the perfect crystal, and the semilocal search for the defect's structures."]}}